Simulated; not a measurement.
{"formula": "KNOF2", "space_group": "Pnma", "property": "Seebeck coefficient against doping and temperature", "of": {"carriers": "electrons"}, "method": {"name": "Boltzmann equation at a constant relaxation time, on HSE06's bands with spin–orbit coupling, as our own script fitted them to its levels and r²SCAN's", "program": "The DFT code and BoltzTraP2 26.3.1", "known_error": "In our only tests with gaps over 1 eV in r²SCAN, on three oxides and TiCoSb, whose gaps reach 2.2 eV, it fell short of all 14 measured coefficients, typically by a third."}, "notes": ["BoltzTraP2 interpolated the bands from 72 k-points that symmetry leaves distinct, and misses further points near the edges by about 2 meV.", "Each mass is that of one parabolic band with as many electrons and the same conductivity or Seebeck coefficient.", "The values without an axis are for grains of all orientations side by side.", "While one sign of carrier conducts, the coefficient depends on how the relaxation time changes with energy, and not on its length. The second set of values has scattering in proportion to the density of states, which in doped crystals missed measurements by more, nearly always falling short, and sometimes had the wrong sign.", "Doping only moves the Fermi level in the static crystal's bands, which is crude at 10²¹ per cm³. Phonon drag and polarons are left out, and whether the crystal can be so doped or so heated isn't calculated.", "The remaining notes are on the crystal's structure and ground state.", "The gap in r²SCAN is typically 20 to 30% too narrow, by our tests."], "caution": "Some of these results are doubtful; see the notes after them.", "values": {"net_doping_per_cm3": [1e+18, 1e+19, 1e+20, 1e+21], "seebeck_coefficient_microvolt_per_K": {"300 K": [-745, -547, -350, -164], "600 K": [-809, -611, -412, -214], "900 K": [-841, -642, -444, -245]}, "seebeck_coefficient_with_scattering_by_density_of_states_microvolt_per_K": {"300 K": [-683, -485, -290, -117], "600 K": [-765, -566, -369, -174], "900 K": [-807, -609, -410, -213]}, "seebeck_coefficient_by_axis_microvolt_per_K": {"a": {"300 K": [-732, -533, -337, -155], "600 K": [-805, -607, -409, -212], "900 K": [-841, -643, -444, -246]}, "b": {"300 K": [-749, -551, -354, -167], "600 K": [-815, -616, -418, -220], "900 K": [-847, -649, -450, -252]}, "c": {"300 K": [-747, -549, -352, -165], "600 K": [-806, -607, -409, -210], "900 K": [-836, -637, -439, -240]}}, "conductivity_over_relaxation_time_1e18_per_ohm_m_s": {"300 K": [0.004, 0.04, 0.39, 3.8], "600 K": [0.0029, 0.029, 0.29, 2.7], "900 K": [0.002, 0.02, 0.2, 1.9]}, "conductivity_over_relaxation_time_by_axis_1e18_per_ohm_m_s": {"a": {"300 K": [0.0019, 0.018, 0.18, 1.6], "600 K": [0.0013, 0.013, 0.13, 1.2], "900 K": [0.00088, 0.0088, 0.088, 0.83]}, "b": {"300 K": [0.0043, 0.043, 0.43, 4.2], "600 K": [0.0033, 0.033, 0.33, 3.1], "900 K": [0.0024, 0.024, 0.24, 2.3]}, "c": {"300 K": [0.0057, 0.057, 0.57, 5.5], "600 K": [0.0042, 0.042, 0.41, 3.9], "900 K": [0.0029, 0.029, 0.28, 2.7]}}, "fermi_level_above_the_conduction_band_bottom_eV": {"300 K": [-0.16, -0.1, -0.04, 0.04], "600 K": [-0.38, -0.26, -0.14, -0.01], "900 K": [-0.63, -0.45, -0.27, -0.08]}, "conductivity_mass_in_electron_masses": {"300 K": [7.1, 7.1, 7.2, 7.5], "600 K": [9.7, 9.7, 9.7, 10], "900 K": [14, 14, 14, 15]}, "seebeck_mass_in_electron_masses": {"300 K": [7.0, 7.0, 7.1, 7.0], "600 K": [5.8, 5.8, 5.7, 5.4], "900 K": [4.9, 4.9, 4.9, 4.7]}, "highest_power_factor_over_relaxation_time_1e10_W_per_m_K2_s": {"300 K": 10, "600 K": 12, "900 K": 12}, "doping_at_that_power_factor_per_cm3": {"300 K": 1e+21, "600 K": 1e+21, "900 K": 1e+21}, "seebeck_coefficient_at_that_power_factor_microvolt_per_K": {"300 K": -164, "600 K": -214, "900 K": -245}, "gap_of_these_bands_eV": 5.11}, "structure": {"cell": {"a": 6.838, "b": 6.279, "c": 7.309}, "sites": [["K", "4c", 0.1152, 0.25, 0.1172], ["N", "4c", 0.0191, 0.25, 0.7117], ["O", "4c", 0.0485, 0.25, 0.5628], ["F", "8d", 0.1739, 0.0186, 0.8156]], "relaxed_in": "r²SCAN", "starting_structure": "a calculated one from the Materials Project"}, "ground_state": {"method": "r²SCAN", "program": "dft", "energy_above_hull_meV_per_atom": 0, "magnetic_order": "none"}, "notes_on_the_results": {"notes": ["The electrons are so heavy that they may hop rather than move in bands, which the calculation assumes.", "The bands are r²SCAN's, corrected by a fit to HSE06's own levels at 38 k-points. Near the edges the fit misses a point that is left out of it by about 6 meV, on average.", "The bands have a gap of 5.11 eV, against a gap of 3.76 eV in r²SCAN with spin–orbit coupling.", "Within 0.3 eV of their bottom, the conduction bands have minima at Γ (one valley), at the zone-boundary point k = (0.5, 0, 0) (one valley, 0.06 eV higher), at the zone-boundary point k = (0, 0.5, 0) (one valley, 0.12 eV higher), at the zone-boundary point k = (0.5, 0.5, 0) (one valley, shared by 2 bands, 0.19 eV higher) and further off at other points. Here k is in the reciprocal axes of the conventional cell. Near the valence band's top the fit misses one of HSE06's own levels by 49 meV. Valleys with a barrier of under 15 meV between them count as one.", "The highest power factor is sought among the dopings of 10¹⁷ to 10²¹ per cm³ that give the coefficient the carriers' own sign, and leave the Fermi level within 0.5 eV of the gap. At 300, 600 and 900 K it is still rising at one of those limits.", "The remaining notes are on the crystal's structure and ground state.", "The crystal's relaxation moved far from the starting structure."]}, "run_times": {"this_property": ["r²SCAN+SOC single point with band energies, 4 runs (20 atoms, 36 k-points): from 14 s (bands at 9 k-points) to 37 s (bands at 68 k-points) on 16 vCPUs (AMD EPYC), summing to 85 s.", "Gaussian-process model of a hybrid's correction to the bands, 3 runs: 1 to 2 s each on 4 vCPUs (Intel Xeon), summing to 4 s.", "HSE06+SOC single point with band energies, 4 runs (20 atoms, 3×3×3 k-mesh, light settings): from 55 s (bands at 6 k-points) to 77 s (bands at 9 k-points) on 32 vCPUs (AMD EPYC), summing to 4.5 min.", "BoltzTraP2, band interpolation and Boltzmann transport (20 atoms, 28 bands, 72 irreducible k-points): 7 s on 4 vCPUs (Intel Xeon).", "BoltzTraP2, band interpolation and search for valleys (20 atoms, 28 bands, 72 irreducible k-points): 2 s on 4 vCPUs (Intel Xeon).", "Together these used 2.8 vCPU-hours."]}}